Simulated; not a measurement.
{"formula": "CoSc2O4", "space_group": "Fd-3m", "property": "lattice thermal conductivity", "of": {"temperature_K": 600}, "method": {"name": "the phonons' Boltzmann equation with three-phonon, four-phonon and isotope scattering but none by spins, and wave-like tunnelling between branches, on forces from r²SCAN+U", "program": "The DFT code, phono3py 4.13 and FourPhonon 1.3, with our own scripts for the force constants", "known_error": "In our test of r²SCAN near 300 K on 44 crystals that are bonded in three dimensions, it lay typically 13% above single crystals' measured values and 50% above polycrystals', and one in ten was off by a factor of 2. None of those was a metal or a magnet, or held hydrogen."}, "notes": ["The crystal is taken as perfectly ordered, and any mixing of its elements on one kind of site, as in a solid solution, would usually lower the conductivity, and greatly if their masses differ widely.", "The conductivity is a mean over directions, for the perfect lattice as it is at 0 K, whether or not that survives to this temperature.", "The force constants were fitted to the forces in 22 randomly displaced supercells, with Born charges found by perturbation theory with PBEsol+U, on the crystal as relaxed in that, with a U of 3.32 eV on Co.", "The strongest bonds set the cubic forces' share, which says little of a loosely held atom.", "The carriers' medians are weighted by the heat that each mode carries, and that of the free path needn't be the product of the other two. These medians follow whichever modes still carry the heat, so more scattering can raise them.", "Branches are counted from the lowest at each wavevector.", "The phonons' mesh has 729 wavevectors, and a listed mode's share of the heat is that of all its equivalent wavevectors together. The modes nearest Γ also stand for the longer waves that the mesh misses, so their shares, and those of the lowest frequencies, depend on the mesh.", "Tunnelling between branches is in the conductivity, and is left out of the shares of the heat and of the medians.", "The heat capacity and the diffusivity too are the vibrations' alone.", "Wavevectors q are in the reciprocal axes of the conventional cell.", "The remaining notes are on the crystal's structure and ground state.", "In our tests on oxides, the gap in r²SCAN with a U missed measured ones by 0.5 eV on average, and was about as often too wide as too narrow.", "r²SCAN+U can choose the wrong magnetic order, or give one to a crystal that really has none."], "structure": {"origin_choice": 2, "cell": {"a": 8.747}, "sites": [["Co", "8a", 0.125, 0.125, 0.125], ["Sc", "16d", 0.5, 0.5, 0.5], ["O", "32e", 0.2592, 0.2592, 0.2592]], "relaxed_in": "r²SCAN+U (U = 2.3 eV on Co)", "starting_structure": "a calculated one from the Open Quantum Materials Database"}, "values": {"conductivity_W_per_m_K": 8.3, "isotopically_pure_conductivity_W_per_m_K": 8.3, "conductivity_in_100_nm_grains_W_per_m_K": 5.4, "frequency_below_which_heat_is_carried_in_100_nm_grains_cm-1": {"50%": 97, "90%": 252}, "percent_of_heat_by_the_lowest_three_branches_in_100_nm_grains": 70, "lattice_thermal_diffusivity_mm2_per_s": 2.6, "isochoric_heat_capacity_MJ_per_m3_K": 3.23, "heat_carriers": {"median_free_path_nm": 46, "median_speed_km_per_s": 3.9, "median_lifetime_ps": 11, "percent_of_heat_capacity_that_carries_half_the_heat": 0.5}, "frequency_below_which_heat_is_carried_cm-1": {"50%": 73, "90%": 215}, "percent_of_heat_by_frequency_cm-1": {"0 to 50": 19, "50 to 100": 49, "100 to 150": 17, "150 to 200": 4, "200 to 250": 5, "250 to 300": 2, "300 to 350": 2, "over 350": 3}, "percent_of_heat_by_branch": {"1": 27, "2": 32, "3": 21, "4": 1, "5": 3, "6": 2, "7 to 42": 13}, "modes_that_carry_the_most_heat": [{"branch": 3, "at": "q = (1/9, 1/9, 1/9)", "equivalent_wavevectors": 8, "frequency_cm-1": 60, "speed_km_per_s": 8.0, "lifetime_ps": 22, "percent_of_heat": 9.2}, {"branch": 1, "at": "q = (1/3, 1/9, 1/9)", "equivalent_wavevectors": 24, "frequency_cm-1": 58, "speed_km_per_s": 4.3, "lifetime_ps": 21, "percent_of_heat": 5.3}, {"branch": 3, "at": "q = (2/9, 0, 0)", "equivalent_wavevectors": 6, "frequency_cm-1": 64, "speed_km_per_s": 7.4, "lifetime_ps": 19, "percent_of_heat": 4.7}, {"branch": 2, "at": "q = (2/9, 2/9, 0)", "equivalent_wavevectors": 12, "frequency_cm-1": 55, "speed_km_per_s": 4.5, "lifetime_ps": 30, "percent_of_heat": 4.4}, {"branch": 1, "at": "q = (1/9, 1/9, 1/9)", "equivalent_wavevectors": 8, "frequency_cm-1": 29, "speed_km_per_s": 3.8, "lifetime_ps": 45, "percent_of_heat": 4.3}, {"branch": 2, "at": "q = (1/9, 1/9, 1/9)", "equivalent_wavevectors": 8, "frequency_cm-1": 29, "speed_km_per_s": 3.8, "lifetime_ps": 45, "percent_of_heat": 4.3}, {"branch": 2, "at": "q = (2/9, 0, 0)", "equivalent_wavevectors": 6, "frequency_cm-1": 38, "speed_km_per_s": 4.4, "lifetime_ps": 46, "percent_of_heat": 4.0}, {"branch": 1, "at": "q = (2/9, 0, 0)", "equivalent_wavevectors": 6, "frequency_cm-1": 38, "speed_km_per_s": 4.4, "lifetime_ps": 46, "percent_of_heat": 4.0}], "heat_capacity_weighted_anharmonic_linewidth_percent_of_frequency": 3.4, "cubic_forces_at_classical_thermal_displacements_percent_of_harmonic": 22, "four_phonon_percent_of_heat_carrying_phonons_scattering": 9, "tunnelling_percent_of_conductivity": 8}, "ground_state": {"method": "r²SCAN+U", "program": "dft", "energy_above_hull_meV_per_atom": 35, "magnetic_order": "antiferromagnetic"}, "notes_on_the_results": {"notes": ["The forces are those of the antiferromagnetic state that was calculated, at 0 K. Its spins or orbitals then have less symmetry than the crystal, so the fit averages the force constants over their domains, and misses the harmonic forces by 1.1%. Heat that the spins carry is left out, and so is their scattering of phonons. That scattering would lower the lattice's part, above all where the spins are disordered. In our test at 300 K, MnF₂, MnO and MnTe, and NiO and Fe₂O₃ with a U, came out at 0.7 to 1.4 times their measured conductivities, but Cr₂O₃ at 3.4 times.", "The conductivity would be 9% higher without four-phonon scattering, and unchanged in the relaxation-time approximation.", "Our own correction for the longest sound waves, which phono3py's mesh samples poorly, gives 14% of the conductivity.", "The grains' walls are taken to scatter every phonon. The conductivity in grains includes 0.68 W/(m K) of tunnelling, which was calculated again with the walls' scattering added to the modes' widths.", "Tunnelling isn't calculated again for the mean values without four-phonon scattering and with one isotope of each element, but is held at 0.70 W/(m K).", "By the fitted force constants, the lowest optical mode at Γ is 116 cm⁻¹, with 87% of its kinetic energy on Sc and 13% on O; and the lowest mode of the waves that double the cell, at L, is 97 cm⁻¹, moving the atoms mostly across the wavevector, with 55% of its kinetic energy on Sc, 26% on O and 19% on Co. A mode can be low because its atoms are heavy, so these shares needn't show which atom is held most loosely.", "A separate calculation of its harmonic spectrum, by frozen waves, found no imaginary mode at its own wavevectors."]}, "run_times": {"this_property": ["Drawing of randomly displaced supercells: 1 s on 4 vCPUs (Intel Xeon).", "r²SCAN+U single point, 26 runs (spin-polarised): from 29 s (84 atoms, 4 k-points) to 5.5 min (140 atoms, 6 k-points) on 16 vCPUs, summing to 31 min.", "PBEsol+U single point, 2 runs (28 atoms, 36 k-points, spin-polarised): 21 to 24 s each on 4 vCPUs (AMD EPYC).", "PBEsol+U single point (28 atoms, 108 k-points, spin-polarised): 20 s on 16 vCPUs (AMD EPYC).", "PBEsol+U search for the lowest filling of the orbitals (28 atoms, 8 k-points, spin-polarised, light settings): 56 s on 4 vCPUs (AMD EPYC).", "PBEsol+U relaxation (28 atoms, 36 k-points, spin-polarised, 5 steps): 19 s on 16 vCPUs (AMD EPYC).", "PBEsol+U single point with band energies, 3 runs (28 atoms, 108 k-points, spin-polarised): from 21 s (bands at 11 k-points) to 36 s (bands at 67 k-points) on 16 vCPUs (AMD EPYC), summing to 80 s.", "PBEsol+U DFPT permittivity and Born charges with their ground state (28 atoms, 75 k-points, further k-points of its own for the field's response, spin-polarised): 2.2 min on 16 vCPUs (AMD EPYC).", "phono3py and FourPhonon, phonon Boltzmann transport with three-phonon scattering and randomly sampled four-phonon processes, after a fit of force constants to given forces (14 atoms, 729 three-phonon q-points): 99 s on 16 vCPUs (AMD EPYC).", "Together these used 10 vCPU-hours."]}}